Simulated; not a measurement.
{"material": "amorphous Hf₇₅Sr₁₉Al₆ oxynitride with 28% N", "nominal_atomic_percent": {"Al": 2.34, "Hf": 29.28, "N": 17.07, "O": 43.89, "Sr": 7.42}, "how_its_cells_were_made": "The learned potential PET-MAD-S 1.6 cooled 6 melts of about 102 atoms (starting temperature 4400 to 4500 K) at 98 to 99 K/ps, with its pressure corrected to DFT's, to 45% of their starting temperature, and then to 300 K in a few ps. VASP, in r²SCAN+rVV10 without spin, then relaxed each glass's atoms and volume at 0 K. Springs kept the hot anions from pairing. So fast a quench leaves more disorder than a real glass has, and the composition may really crystallise or unmix.", "cell": "Number 3 of 6. One cell's values scatter about the glass's.", "atoms_in_the_cell": {"Al": 2, "Hf": 31, "N": 18, "O": 46, "Sr": 8}, "structure": {"method": "A learned potential's quench, last relaxed in r²SCAN+rVV10 by our DFT code.", "cubic_cell_side_angstrom": 11.417, "positions_angstrom": {"Al": [[1.84, 8.19, 5.84], [5.28, 3.27, 9.26]], "Hf": [[6.69, 1.51, 2.35], [2.22, 3.44, 5.47], [6.89, 4.85, 0.97], [4.25, 2.08, 0.38], [2.11, 7.44, 8.96], [8.05, 1.98, 11.02], [0.46, 8.94, 0.13], [0.59, 5.68, 3.85], [10.07, 6.91, 1.98], [8.12, 7.82, 11.17], [0.5, 1.45, 10.99], [2.6, 2.36, 8.74], [6.1, 10.06, 0.85], [3.52, 8.01, 1.23], [10.43, 8.46, 5.0], [7.15, 10.75, 9.06], [1.35, 2.05, 2.9], [5.09, 2.14, 5.8], [3.52, 10.73, 9.84], [10.1, 3.32, 1.64], [4.09, 4.28, 2.91], [7.9, 5.39, 9.22], [5.32, 7.72, 9.86], [7.52, 10.71, 5.32], [9.41, 5.56, 5.71], [1.29, 9.64, 3.38], [6.97, 4.19, 4.45], [7.49, 8.03, 6.89], [10.14, 2.22, 4.87], [0.09, 4.02, 7.92], [10.51, 7.66, 8.34]], "N": [[6.94, 9.28, 10.42], [5.2, 11.13, 8.99], [2.07, 3.86, 7.43], [5.16, 0.53, 1.3], [8.94, 3.83, 4.58], [7.8, 10.0, 7.32], [10.01, 6.67, 4.02], [5.69, 2.59, 3.77], [9.48, 7.49, 6.55], [0.68, 2.8, 9.47], [7.95, 3.09, 1.62], [1.96, 4.16, 3.53], [4.4, 9.11, 11.16], [11.14, 5.24, 1.89], [8.66, 7.32, 9.14], [1.18, 7.62, 4.23], [10.6, 1.87, 2.88], [6.57, 6.4, 10.85]], "O": [[6.07, 2.35, 10.52], [8.26, 6.32, 1.49], [2.59, 9.71, 5.16], [0.83, 2.77, 1.01], [6.11, 5.33, 2.92], [6.57, 3.42, 6.23], [4.58, 2.53, 7.82], [3.71, 3.42, 10.13], [8.74, 9.35, 4.39], [2.68, 1.06, 10.85], [6.33, 8.87, 5.41], [7.75, 9.0, 1.49], [3.53, 6.03, 1.85], [3.09, 9.13, 8.75], [4.96, 8.98, 2.33], [1.92, 0.16, 3.0], [5.71, 0.26, 5.74], [7.35, 6.03, 5.54], [7.1, 11.28, 3.34], [2.74, 7.23, 6.96], [3.74, 6.45, 9.53], [5.79, 7.62, 7.91], [8.3, 4.16, 10.67], [10.66, 2.49, 6.91], [3.23, 2.58, 2.02], [2.41, 0.4, 8.32], [4.12, 4.26, 5.09], [8.82, 0.85, 5.45], [0.37, 6.13, 8.59], [10.03, 2.08, 11.4], [10.17, 7.82, 0.07], [5.14, 3.83, 1.09], [0.36, 8.73, 6.72], [9.3, 4.76, 7.77], [0.41, 8.73, 9.48], [0.13, 10.9, 11.38], [3.19, 1.67, 5.37], [7.7, 0.35, 0.67], [2.09, 9.3, 1.53], [1.89, 7.43, 11.19], [0.79, 2.05, 4.9], [11.22, 10.35, 4.45], [11.08, 8.82, 2.19], [0.06, 4.88, 5.67], [8.26, 1.0, 9.3], [6.23, 4.56, 8.63]], "Sr": [[9.45, 10.77, 2.33], [6.89, 7.69, 3.41], [4.52, 9.72, 6.85], [4.24, 11.19, 3.61], [1.02, 0.0, 6.38], [4.52, 5.55, 7.13], [8.34, 2.4, 7.42], [1.91, 4.93, 0.2]]}}, "density": {"method": "The volume that VASP's r²SCAN+rVV10 gave after the learned potential's quench.", "known_error": "It was 4% from the measured density (root mean square) in 45 oxide glasses and dense films.", "g_per_cm3": 8.12}, "thermal_conductivity": {"method": "Calculated by the harmonic theory of Allen and Feldman, in r²SCAN+rVV10 without spin, by our plane-wave PAW DFT code. That relaxed the cell's atoms again at its volume, to 0.003 eV/Å, and found its force constants by perturbation theory, at 500 eV and Γ. They were interpolated to 4×4×4 wavevectors, with the long-ranged forces of the Born charges. A mode's diffusivity sums its couplings to the others by the heat flux, and we gave that sum's delta function a Gaussian's standard deviation of 0.97 meV, which is four spacings of the lower half of the modes. The modes have Bose–Einstein statistics, and the structure is frozen at every temperature. Anharmonicity, the long free paths of sound waves, any electrons' heat and a film's interfaces are left out.", "known_error": "It usually reads low, and it failed its check on films. For about 55 bulk oxide glasses at room temperature, it gave a median 0.8 of the measured value, and 0.65 to 1.1 for eight in ten. About a quarter of those were measured as diffusivities, which we multiplied by our own heat capacities. For 19 oxide and nitride films the median was 0.8 too, but that range was 0.5 to 1.6, and it predicted the changes between one laboratory's films no better than assuming none. In–Zn and In–Ga–Zn oxides read 0.45 to 0.75, and no oxide of Hf or Zr could be checked. Other temperatures are nearly unchecked, and the cold values can be much lower still, as Si₃N₄'s was at 100 K.", "at_300_k_w_per_m_k": 0.687, "along_x_y_and_z_at_300_k_w_per_m_k": [0.697, 0.683, 0.682], "by_temperature_w_per_m_k": {"100 K": 0.379, "150 K": 0.492, "200 K": 0.578, "250 K": 0.641, "300 K": 0.687, "400 K": 0.747, "500 K": 0.78, "600 K": 0.801}}, "dielectric_response": {"method": "Perturbation theory in r²SCAN+rVV10 by our DFT code, on a shifted 2×2×2 mesh, with the ions' part from the harmonic modes at Γ. One soft mode can dominate that part in a cell.", "known_error": "These weren't themselves checked against measurements. In 356 oxide cells both constants were a median 2% above those of a method in VASP, whose static constant erred by about 25% against measured oxides. That one was 1.6 to 1.8 times too high for five of nine films with much La or Zr, and only 0.4 to 0.6 of the four highest measured constants, those of Nb₂O₅, SrTa₂O₆, LaLuO₃ and a bismuth borate.", "electronic_dielectric_constant": 4.57, "static_dielectric_constant": 18.0, "mean_born_charges_e": {"Al": 2.69, "Hf": 4.57, "N": -3.0, "O": -2.48, "Sr": 2.63}}, "run_times": ["r²SCAN+rVV10 relaxation, perturbation theory with a field and Allen–Feldman sums in our DFT code (105 atoms): 1,263 s on 16 vCPUs (AMD EPYC)."]}